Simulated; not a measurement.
{"formula": "ScZrIrPd", "space_group": "F-43m", "property": "Mössbauer parameters", "of": {"nucleus": "193Ir"}, "method": {"name": "r²SCAN", "program": "dft", "known_error": "In our tests its isomer shifts missed 7 measured ones by 0.12 mm/s on average, of a range of 2.5, but none was in an alloy."}, "notes": ["The parameters are for atoms at rest. They are calculated with harder PAW data than usual. Velocities are for the γ ray of 73 keV.", "The isomer shift is against Ir metal, from the density at the nucleus by a straight line that is fitted to the measured shifts of 7 sites. So few sites make the known error itself unsure, and five of them are complex ions, which we calculated in salts of our own choice.", "The values leave out spin–orbit coupling."], "values": {"sites": {"Ir": {"isomer_shift_mm_per_s": 2.15, "quadrupole_splitting_mm_per_s": 0}}}, "structure": {"cell": {"a": 6.568}, "sites": [["Sc", "4a", 0, 0, 0], ["Zr", "4b", 0.5, 0.5, 0.5], ["Ir", "4c", 0.25, 0.25, 0.25], ["Pd", "4d", 0.75, 0.75, 0.75]], "relaxed_in": "r²SCAN", "starting_structure": "a calculated one from the Alexandria database"}, "ground_state": {"method": "r²SCAN", "program": "dft", "energy_above_hull_meV_per_atom": 34, "magnetic_order": "none"}, "notes_on_the_results": {"notes": ["By Löwdin's projections, Ir's d orbitals hold 8.06 electrons. These counts move charge from anions to cations, so they compare only between sites with like neighbours, and to about 0.03 electron."]}, "run_times": {"this_property": ["r²SCAN single point with electric field gradients, 2 runs (4 atoms, 800 eV cutoff): 57 s (18×18×18 k-mesh) and 96 s (24×24×24 k-mesh) on 4 vCPUs (AMD EPYC).", "r²SCAN single point (4 atoms, 14×14×14 k-mesh): 14 s on 4 vCPUs (AMD EPYC).", "Together these used 11 vCPU-minutes."]}}